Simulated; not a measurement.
{"formula": "FePd6Zn2", "space_group": "P4_2/mnm", "property": "Bader charges", "method": {"name": "r²SCAN, with Bader's analysis of the density", "program": "our DFT code", "known_error": "In our tests on over 100 crystals, our DFT code's and VASP's mean charges of an element differed by 0.01 e in the median, and by about 0.3 e at most, in perchlorates, where our DFT code's match a calculation with all the electrons."}, "notes": ["Sites are numbered by element in the order of the structure's list, and are given only where an element's atoms differ by 0.05 e or more.", "A Bader charge is not an oxidation state: in a salt it's usually smaller, and in an alloy it also counts how the atoms share the space.", "Our own script averages the atoms' charges, and gives any maximum of the density on a bond between two like atoms of a non-metal or metalloid to those atoms.", "Electrons between the atoms, as in an electride, count as an atom's unless the density has a maximum there.", "The remaining notes are on the crystal's structure and ground state.", "r²SCAN puts the magnetic metals Cr, Fe and Co too low in energy beside many of their compounds, so one that has been made can seem unstable, most of all where that element is among its competing phases.", "r²SCAN can give a metal moments that are too large, or that the real one lacks, and can choose the wrong order."], "caution": "The crystal's structure or ground state is in some doubt; see the notes after the results.", "structure": {"cell": {"a": 7.957, "c": 4.068}, "sites": [["Fe", "2a", 0, 0, 0], ["Pd", "4f", 0.366, 0.366, 0], ["Pd", "8i", 0.0217, 0.3233, 0], ["Zn", "4g", 0.3063, 0.6937, 0]], "relaxed_in": "r²SCAN", "starting_structure": "a calculated one from the Alexandria database"}, "values": {"mean_charges_e": {"Fe": 0.83, "Pd": -0.31, "Zn": 0.51}, "charges_of_unlike_sites_e": {"Pd1": -0.35, "Pd2": -0.29}, "mean_basin_volumes_Å3": {"Fe": 10.1, "Pd": 16.1, "Zn": 11.0}}, "ground_state": {"method": "r²SCAN", "program": "our DFT code", "energy_above_hull_meV_per_atom": 6, "magnetic_order": "ferromagnetic", "kind_of_order_is_decided_in_this_method": false}, "notes_on_the_results": {"notes": ["The remaining notes are on the crystal's structure and ground state.", "The magnetic order is undecided, since the lowest states are too close to rank with confidence."]}, "run_times": {"this_property": ["Our DFT code, r²SCAN single point with Bader charges (18 atoms, 350 k-points, spin-polarised): 55 s on 16 vCPUs (AMD EPYC)."]}}